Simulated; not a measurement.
{"formula": "LiCdNbO4", "space_group": "Cmcm", "property": "effective masses", "method": {"name": "r²SCAN without spin–orbit coupling or phonons, as the bare bands' conductivity masses, averaged over each edge's carriers at 300 K", "program": "The DFT code and BoltzTraP2 26.3.1", "known_error": "In our tests against HSE06 with spin–orbit coupling, r²SCAN's mean masses were 8% off for the electrons of 12 semiconductors and 13% off for the holes of nine, which were mostly too light."}, "notes": ["A carrier's mass is the harmonic mean over directions.", "The distance to the next band is the least at one k-point, among the states within 0.1 eV of the edge.", "Coordinates of k are in the reciprocal axes of the conventional cell.", "The remaining notes are on the crystal's structure and ground state.", "In a wide-gap oxide of Ti, V, Nb, Ta, Mo or W, the gap in r²SCAN is typically 0 to 15% below the measured edge of absorption, by our tests."], "structure": {"cell": {"a": 6.154, "b": 9.178, "c": 6.535}, "sites": [["Li", "4c", 0, 0.3378, 0.25], ["Cd", "4a", 0, 0, 0], ["Nb", "4c", 0, 0.6434, 0.25], ["O", "8f", 0, 0.2468, 0.5151], ["O", "8g", 0.2311, 0.5104, 0.25]], "relaxed_in": "r²SCAN", "starting_structure": "a calculated one from the Alexandria database"}, "values": {"electron_mass_mₑ": 0.76, "electron_masses_by_direction_mₑ": {"along c": 0.47, "along b": 0.87, "along a": 1.4}, "electron_density_of_states_mass_mₑ": 0.84, "effective_density_of_conduction_states_at_300_K_per_cm3": 1.9e+19, "conduction_bottom_at": "Γ", "distance_to_the_next_conduction_band_eV": 0.81, "hole_mass_mₑ": 2.0, "hole_masses_by_direction_mₑ": {"along a": 1.6, "along c": 2.1, "along b": 2.5}, "hole_density_of_states_mass_mₑ": 3.8, "effective_density_of_valence_states_at_300_K_per_cm3": 1.8e+20, "valence_top_at": "zone-boundary point k = (0, 1, 0)", "distance_to_the_next_valence_band_eV": 0.02}, "ground_state": {"method": "r²SCAN", "program": "dft", "energy_above_hull_meV_per_atom": 59, "magnetic_order": "none"}, "run_times": {"this_property": ["r²SCAN single point with band energies, 2 runs (14 atoms, 48 k-points): 9 s (bands at 21 k-points) and 17 s (bands at 60 k-points) on 4 vCPUs (Intel Xeon).", "r²SCAN single point with band energies, 4 runs (14 atoms, 48 k-points): from 5 s (bands at 257 k-points) to 18 s (bands at 287 k-points) on 16 vCPUs, summing to 43 s.", "BoltzTraP2, band interpolation and Boltzmann transport (14 atoms, 5 bands, 585 irreducible k-points): 25 s on 4 vCPUs (AMD EPYC).", "Together these used 15 vCPU-minutes."]}}